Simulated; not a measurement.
{"formula": "V4Co5Sb5", "space_group": "I-4", "property": "band gap under pressure", "method": {"name": "r²SCAN, from cells of slightly less and more volume with the shape and atoms relaxed, at 0 K", "program": "dft", "known_error": "In our tests of r²SCAN on nine mostly stiff crystals without moments, the gap's dE/d ln V was on average 1.0 eV from the measured one and its dE/dP 7 meV per GPa, though a soft crystal's error per GPa can be many times that."}, "notes": ["The slopes leave out spin–orbit coupling, which can change them."], "caution": "Some of these results are doubtful; see the notes after them.", "values": {"gap_slope_with_pressure_meV_per_GPa": 4.1, "gap_slope_with_log_volume_eV": -0.63, "least_direct_gap_slope_with_log_volume_eV": -1.26, "hydrostatic_bulk_modulus_GPa": 152}, "structure": {"cell": {"a": 9.026, "c": 5.747}, "sites": [["V", "8g", 0.0972, 0.2005, 0.2585], ["Co", "2a", 0, 0, 0], ["Co", "8g", 0.1072, 0.7149, 0.473], ["Sb", "2c", 0, 0.5, 0.25], ["Sb", "8g", 0.0885, 0.2169, 0.7608]], "relaxed_in": "r²SCAN", "starting_structure": "a calculated one from the Open Quantum Materials Database"}, "ground_state": {"method": "r²SCAN", "program": "dft", "energy_above_hull_meV_per_atom": 0, "band_gap_eV": 0.87, "band_gap_with_spin_orbit_eV": 0.87, "magnetic_order": "none"}, "notes_on_the_results": {"notes": ["With 2% less and more volume (steps of 0.02 in ln V), and the shape and atoms relaxed, the pressure changes by +3.18 and −2.90 GPa, which is a bulk modulus of 152 GPa. Each 1% of volume changes a by 0.34% and c by 0.32%.", "The r²SCAN gap changes by +12 meV when squeezed and by −13 meV when stretched, so dE/d ln V is −0.63 eV and dE/dP is 4.1 meV per GPa.", "The least direct gap changes by +25 meV when squeezed and by −25 meV when stretched, so its dE/d ln V is −1.26 eV and its dE/dP is 8.3 meV per GPa.", "A slope of under 1 eV in the volume is within the method's error, so even its sign is unsure.", "The remaining notes are on the crystal's structure and ground state.", "Without spin–orbit coupling, a narrow gap in r²SCAN of a compound of Sb, Te, Hg or Tl can be too wide as well as too narrow."]}, "run_times": {"this_property": ["r²SCAN relaxation in a fixed cell, 5 runs (14 atoms, 160 k-points): from 10 s (1 step) to 23 s (4 steps) on 16 vCPUs (AMD EPYC), summing to 88 s.", "r²SCAN single point with band energies, 3 runs (14 atoms, 96 k-points, bands at 26 k-points): 22 to 25 s each on 4 vCPUs (AMD EPYC), summing to 70 s.", "Together these used 28 vCPU-minutes."]}}